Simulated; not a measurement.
{"formula": "Ni7Zn3", "space_group": "C2/m", "property": "electric field gradients and quadrupole couplings", "method": {"name": "r²SCAN", "program": "our DFT code", "known_error": "In our tests on 74 crystals, none a known magnet or with a U, 83 quadrupole couplings lay typically 10% from the measured ones, but small ones can be far off, and in four salts with nearly degenerate d orbitals Fe's Mössbauer splittings were mostly 1.6 to 3 times too large."}, "notes": ["The gradients are for atoms at rest. Vzz is the tensor's principal value of largest size. A coupling is the size of eQVzz/h, for the isotope's tabulated quadrupole moment Q (Stone, IAEA, INDC(NDS)-0833, 2021). A site's number counts its element's sites in the structure's order.", "The gradient at Ni1, Ni2, Ni3 and Ni4 is less sure than the known error says. In our repeats of gradients over 0.3 × 10²¹ V/m² that passed our other checks, our DFT code's and VASP's sizes differed by over a quarter at 17 of 48 sites of Ni and 12 of 44 of Ir, against 4% of all others.", "The gradients are those of the magnetic state, whose order, uneven filling of the orbitals or slight distortion can give a site a gradient or an asymmetry that the structure's symmetry forbids. Where it makes a site's atoms differ, the largest is given. An NQR line leaves out the hyperfine field of that order, which would split it.", "The remaining notes are on the crystal's structure and ground state.", "r²SCAN can give a metal moments that are too large, or that the real one lacks, and can choose the wrong order."], "caution": "Some of these results are doubtful; see the notes after them.", "values": {"sites": {"Ni1": {"Vzz_1e21_V_per_m2": 1.03, "asymmetry": 0.98, "isotope": "61Ni", "quadrupole_coupling_size_MHz": 4.03, "highest_NQR_line_MHz": 2.32}, "Ni2": {"Vzz_1e21_V_per_m2": 0.79, "asymmetry": 0.19, "isotope": "61Ni", "quadrupole_coupling_size_MHz": 3.11, "highest_NQR_line_MHz": 1.56}, "Ni3": {"Vzz_1e21_V_per_m2": 0.69, "asymmetry": 0.71, "isotope": "61Ni", "quadrupole_coupling_size_MHz": 2.72, "highest_NQR_line_MHz": 1.47}, "Ni4": {"Vzz_1e21_V_per_m2": 1.06, "asymmetry": 0.15, "isotope": "61Ni", "quadrupole_coupling_size_MHz": 4.17, "highest_NQR_line_MHz": 2.09}, "Zn1": {"Vzz_1e21_V_per_m2": 0.13, "asymmetry": 0.37, "Vzz_axis": "at 70° to its shortest bond (to Ni)", "isotope": "67Zn", "quadrupole_coupling_size_MHz": 0.375, "highest_NQR_line_MHz": 0.11}, "Zn2": {"Vzz_1e21_V_per_m2": -1.29, "asymmetry": 0.32, "Vzz_axis": "at 46° to its shortest bond (to Ni)", "isotope": "67Zn", "quadrupole_coupling_size_MHz": 3.82, "highest_NQR_line_MHz": 1.12}}}, "structure": {"cell": {"a": 12.762, "b": 3.598, "c": 4.989, "beta": 104.01}, "sites": [["Ni", "2a", 0, 0, 0], ["Ni", "4i", 0.201, 0, 0.6002], ["Ni", "4i", 0.4007, 0, 0.2002], ["Ni", "4i", 0.4006, 0, 0.6964], ["Zn", "2c", 0, 0, 0.5], ["Zn", "4i", 0.197, 0, 0.1048]], "relaxed_in": "r²SCAN", "starting_structure": "a calculated one from the Alexandria database"}, "ground_state": {"method": "r²SCAN", "program": "our DFT code", "energy_above_hull_meV_per_atom": 24, "magnetic_order": "ferromagnetic"}, "notes_on_the_results": {"notes": ["At Zn1, a coarser mesh of k-points changes the gradient by 10%.", "At Ni1, Ni2, Ni3 and Ni4, a coarser mesh of k-points may change the gradient by up to a quarter, or by 0.04 × 10²¹ V/m² where it is small.", "Where the asymmetry is near 1, Vzz's sign and axis say little."]}, "run_times": {"this_property": ["Our DFT code, r²SCAN single point with electric field gradients, 2 runs (10 atoms, spin-polarised): 2.4 min (1,760 k-points) and 4.4 min (4,131 k-points) on 16 vCPUs (AMD EPYC)."]}}